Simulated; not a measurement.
{"formula": "Li2AcPO", "space_group": "Cmcm", "property": "refractive index and optical absorption", "method": {"name": "r²SCAN by independent particles, moved to HSE06's gap, without excitons, local fields, phonons or spin–orbit coupling", "program": "dft", "known_error": "In our tests on 54 crystals with direct gaps over 1.2 eV, it missed the refractive index measured below the gap by 3% on average, while Abbe numbers were about a quarter too high, and absorption near the edge was often only half the measured."}, "notes": ["Coordinates of k are in the reciprocal axes of the conventional cell."], "caution": "Some of these results are doubtful; see the notes after them.", "structure": {"cell": {"a": 3.916, "b": 11.324, "c": 7.237}, "sites": [["Li", "8f", 0, 0.1661, 0.0625], ["Ac", "4c", 0, 0.4482, 0.25], ["P", "4c", 0, 0.7261, 0.25], ["O", "4a", 0, 0, 0]], "relaxed_in": "r²SCAN", "starting_structure": "a calculated one from the Alexandria database"}, "values": {"refractive_index_at_long_wavelengths": 2.66, "electronic_permittivity": 7.05, "refractive_index_at_589_nm": 2.82, "refractive_index_at_589_nm_by_polarisation": {"along a": 2.75, "along b": 2.99, "along c": 2.69}, "birefringence_at_long_wavelengths": 0.187, "birefringence_at_589_nm": 0.301, "abbe_number": null, "onset_of_direct_absorption_at_1_per_μm_eV": 1.42, "onset_above_band_gap_eV": 0.47, "onset_of_direct_absorption_at_10_per_μm_eV": 3.04, "direct_absorption_at_589_nm_per_μm": 2.6, "efficiency_of_an_ideal_solar_cell_0.5_μm_thick_by_direct_absorption_percent": 18.7}, "ground_state": {"method": "r²SCAN", "program": "dft", "energy_above_hull_meV_per_atom": 22, "magnetic_order": "none"}, "notes_on_the_results": {"notes": ["Every transition is moved up by 0.34 eV, which makes the least direct gap 0.95 eV, as in HSE06. That is also its band gap.", "The transition across r²SCAN's least direct gap, at the zone-boundary point k = (0, 1, 0), is forbidden or nearly so: its Kane energy 2|p|²/m is under 0.01 eV. The first transition at that point whose mean Kane energy is 1 eV or more lies 2.70 eV higher.", "Direct absorption that is under 1 per μm, but can still matter in a thick piece, begins at the least direct gap of 0.95 eV.", "Some polarisation reaches 1 per μm at 1.40 eV, and at 2.02 eV all of them do, a spread of 0.62 eV. By axis, it is first reached at 1.82 eV along a, 2.02 eV along b and 1.40 eV along c.", "Up to 8 eV, the mean ε₂, smoothed by 0.1 eV, has peaks of 1.0 at 1.6 eV and 11 at 5.3 eV.", "Light of 589 nm lies above the direct gap, so the index there is the real part of a complex one, which we haven't tested and which can change fast with the wavelength. The mean index rises by 0.1994 from 656 to 486 nm, for an Abbe number of 9.1, which doesn't count, since the crystal absorbs at or near those wavelengths.", "Sunlight (AM1.5G) offers 51.0 mA/cm² above the band gap of 0.95 eV, of which a film 500 nm thick on a mirror, with no reflection at its front, absorbs 31.2. With only the radiative loss of a perfect absorber with that gap, a film's efficiency would be 18.7%.", "The onsets share the error of HSE06's gap. In our tests on 27 semiconductors to which it gave under 1 eV, HSE06 missed the measured gap by 0.2 eV on average.", "The remaining notes are on the crystal's structure and ground state.", "At its size, the gap in r²SCAN is typically 20 to 40% too narrow, by our tests, and can be under half the real one."]}, "run_times": {"this_property": ["HSE06 single point with band energies (10 atoms, 96 k-points, bands at 1 k-point): 19 s on 16 vCPUs (Intel Xeon).", "r²SCAN single point with independent-particle optics, 2 runs (10 atoms, 240 k-points): 13 s (1 k-point for the optics, 38 empty bands) and 3.7 min (58 empty bands, k·p interpolation between the k-points) on 4 vCPUs (AMD EPYC).", "Together these used 21 vCPU-minutes."]}}